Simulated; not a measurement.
{"formula": "RbHg2F", "space_group": "Cmcm", "property": "orbital make-up of the electronic states", "method": {"name": "r²SCAN+rVV10, with Löwdin's projections of the states", "program": "our DFT code", "known_error": "In our tests on 61 crystals, our DFT code and VASP agreed within 0.05 eV on a centre and 1 point on a share nine times in ten, but another choice of orbitals often changes a share by 10 to 60% of itself, and typically moves a centre by 0.1 eV, or by 0.3 for an early metal's d and 0.7 for a metal's p."}, "notes": ["Our DFT code projects the states on free atoms' orbitals, made orthogonal by Löwdin's method, and our own script averages over energy, so counts and shares are approximate.", "A shell's centre is the mean energy of the middle 80% of its filled states, over all its element's atoms, and its marks are the means around their 10% and 90% points. Its count includes its share of the bonds, so a formally empty shell has one too.", "What a shell has below the lowest energy that is counted, as in the 2s bands of N, O and F, is left out, so its count can be short.", "Energies are from the valence-band top, and states are counted down to −12 eV, or −17 for Rb 4p and Hg 5d. A shell may have gaps between its marks, so its centre is a mean and needn't be a level. Weight in a distant band can pull a mark far out, and the centre too.", "The shares of the highest filled and the lowest empty state are means over any states that are degenerate with them. Those within 0.3 eV can differ, since a flatter band nearby can outweigh that state.", "These states are calculated without spin–orbit coupling, which would split Hg 5d and Rb 4p."], "caution": "Some of these results are doubtful; see the notes after them.", "values": {"filled_shells": {"Rb 4p": {"electrons_per_atom": 6.0, "centre_eV": -9.35, "lower_mark_eV": -9.7, "upper_mark_eV": -9.0}, "Hg 5d": {"electrons_per_atom": 10.0, "centre_eV": -6.37, "lower_mark_eV": -7.0, "upper_mark_eV": -5.8}, "F 2p": {"electrons_per_atom": 5.8, "centre_eV": -2.27, "lower_mark_eV": -2.6, "upper_mark_eV": -2.0}}, "shares_within_0.3_eV_of_the_valence_band_top_percent": {"F 2p": 3, "Hg 5d": 2, "the rest": 96}, "shares_within_0.3_eV_of_the_conduction_band_bottom_percent": {"F 2p": 1, "the rest": 99}, "shares_of_the_highest_filled_state_percent": {"F 2p": 5, "Hg 5d": 1, "the rest": 94}, "shares_of_the_lowest_empty_state_percent": {"F 2p": 1, "the rest": 99}}, "structure": {"cell": {"a": 3.84, "b": 30.087, "c": 3.832}, "sites": [["Rb", "4c", 0, 0.2034, 0.25], ["Hg", "4c", 0, 0.5985, 0.25], ["Hg", "4c", 0, 0.9583, 0.25], ["F", "4c", 0, 0.2955, 0.25]], "relaxed_in": "r²SCAN+rVV10", "starting_structure": "a calculated one from the Alexandria database"}, "ground_state": {"method": "r²SCAN+rVV10", "program": "our DFT code", "energy_above_hull_meV_per_atom": 132, "magnetic_order": "none"}, "notes_on_the_results": {"notes": ["The highest energy at which Rb 4p holds most of the states is −8.95 eV, and the next band begins 1.75 eV above that.", "The rest of the states lies in shells that aren't named, such as most elements' outer s, or in no orbital, as between the atoms. At the valence-band top and conduction-band bottom it is so large that the named shells are a poor description. Most metals' empty p shells aren't projected on, so their neighbours' counts and shares take in part of that weight.", "The remaining notes are on the crystal's structure and ground state.", "The crystal's strongest bonds, judged by their lengths, formed layers before its relaxation, and now form a three-dimensional network.", "In r²SCAN+rVV10, a gap as narrow as this crystal's is often half the real one, or less."]}, "run_times": {"this_property": ["Our DFT code, r²SCAN+rVV10 single point with density of states (8 atoms, 8×8×8 k-mesh, 15×15×15 k-mesh for the density of states): 65 s on 16 vCPUs (Intel Xeon)."]}}